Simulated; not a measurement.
{"formula": "Y6NiSi2S14", "space_group": "P3", "property": "refractive index and optical absorption", "method": {"name": "r²SCAN by independent particles, moved to HSE06's gap, without excitons, local fields, phonons or spin–orbit coupling", "program": "dft", "known_error": "We have no test on magnets, and in our tests on 54 other crystals with direct gaps over 1.2 eV, it missed the refractive index measured below the gap by 3% on average."}, "notes": ["In a magnet one shift for all transitions is crude, and those within an ion's own shell, which colour many such crystals, are missing.", "HSE06 can open a false gap in a magnetic chalcogenide, pnictide or intermetallic compound of V, Cr, Fe, Co or Ni that is really a metal, or make a real gap far too wide: in one of our tests three times the measured one.", "The onsets share the error of HSE06's gap. In our tests on 44 magnetic insulators of 3d metals, HSE06 missed the measured gap, mostly an edge of absorption, by 0.7 eV on average, and was usually too wide.", "Coordinates of k are in the reciprocal axes of the conventional cell.", "The remaining notes are on the crystal's structure and ground state.", "r²SCAN can choose the wrong magnetic order, or give one to a crystal that really has none."], "caution": "The crystal's structure or ground state is in some doubt; see the notes after the results.", "structure": {"cell": {"a": 9.803, "c": 5.69}, "sites": [["Y", "3d", 0.1309, 0.3555, 0], ["Y", "3d", 0.3572, 0.2266, 0.4992], ["Ni", "1a", 0, 0, 0.2883], ["Si", "1b", "1/3", "2/3", 0.41], ["Si", "1c", "2/3", "1/3", 0.9167], ["S", "1b", "1/3", "2/3", 0.7787], ["S", "1c", "2/3", "1/3", 0.285], ["S", "3d", 0.0898, 0.2456, 0.5212], ["S", "3d", 0.1052, 0.5818, 0.2625], ["S", "3d", 0.2426, 0.1508, 0.0491], ["S", "3d", 0.5222, 0.1053, 0.769]], "relaxed_in": "r²SCAN", "starting_structure": "a guess, made by putting other elements into another crystal's structure, and relaxing or resizing it with learned potentials"}, "values": {"refractive_index_at_long_wavelengths": 2.49, "electronic_permittivity": 6.21, "refractive_index_at_589_nm": 2.62, "refractive_index_at_589_nm_by_polarisation": {"across c": 2.62, "along c": 2.61}, "birefringence_at_long_wavelengths": 0.011, "birefringence_at_589_nm": 0.014, "abbe_number": 15, "onset_of_direct_absorption_at_1_per_μm_eV": 3.06, "onset_above_band_gap_eV": 0.15, "onset_of_direct_absorption_at_10_per_μm_eV": 3.78, "direct_absorption_at_589_nm_per_μm": 0, "efficiency_of_an_ideal_solar_cell_0.5_μm_thick_by_direct_absorption_percent": 3.6}, "ground_state": {"method": "r²SCAN", "program": "dft", "energy_above_hull_meV_per_atom": 0, "magnetic_order": "ferromagnetic", "kind_of_order_is_decided_in_this_method": false}, "notes_on_the_results": {"notes": ["Every transition is moved up by 0.98 eV, which makes the least direct gap 3.05 eV, as in HSE06. The band gap in HSE06 is 2.90 eV, and without a phonon or the flip of a spin nothing is absorbed between the two.", "The transition across r²SCAN's least direct gap, at a point near k = (0, 0, 0.14), is weak: its Kane energy 2|p|²/m is 0.20 eV, as a mean over polarisations (0.30 across c and 0.00 along c). The first transition at that point whose mean Kane energy is 1 eV or more lies 1.77 eV higher.", "The polarisations' onsets lie close together: their spread, from where one reaches 1 per μm to where all do, is 0.03 eV.", "Up to 10 eV, the mean ε₂, smoothed, has peaks of 0.94 at 3.2 eV and 10 at 6.5 eV.", "Sunlight (AM1.5G) offers 2.4 mA/cm² above the band gap of 2.90 eV, of which a film 500 nm thick on a mirror, with no reflection at its front, absorbs 1.5 by direct transitions. With only the radiative loss of a perfect absorber with that gap, a film's efficiency would be 3.6%.", "The remaining notes are on the crystal's structure and ground state.", "The magnetic order is undecided, since the lowest states are too close to rank with confidence.", "The gap depends on the order: in r²SCAN and on the same k-points, another state, with opposed spins and no net moment, has a gap that is 0.06 eV wider.", "Without a U, the gap in r²SCAN of a compound with moments on an open d shell can be several times too narrow."]}, "run_times": {"this_property": ["HSE06 single point with band energies (23 atoms, 18 k-points, bands at 6 k-points, spin-polarised): 1.8 min on 16 vCPUs (AMD EPYC).", "r²SCAN single point with independent-particle optics, 2 runs (23 atoms, 112 k-points, spin-polarised): 77 s (1 k-point for the optics, 73 empty bands) and 31 min (126 empty bands) on 16 vCPUs (AMD EPYC).", "Together these used 9.1 vCPU-hours."]}}